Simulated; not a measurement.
{"formula": "Ca2Ni4SiP3", "space_group": "P4mm", "property": "electric field gradients and quadrupole couplings", "method": {"name": "r²SCAN", "program": "our DFT code", "known_error": "In our tests on 74 crystals, 83 quadrupole couplings of various elements lay typically 10% from the measured ones, and within 25% four times in five, though small ones can be far off."}, "notes": ["The gradients are for atoms at rest. Vzz is the tensor's principal value of largest size. A coupling is the size of eQVzz/h, for the isotope's tabulated quadrupole moment Q (Stone, IAEA, INDC(NDS)-0833, 2021). A site's number counts its element's sites in the structure's order."], "caution": "Some of these results are doubtful; see the notes after them.", "structure": {"cell": {"a": 3.902, "c": 9.403}, "sites": [["Ca", "1a", 0, 0, 0], ["Ca", "1b", 0.5, 0.5, 0.4946], ["Ni", "2c", 0.5, 0, 0.2457], ["Ni", "2c", 0.5, 0, 0.7532], ["Si", "1a", 0, 0, 0.6252], ["P", "1a", 0, 0, 0.373], ["P", "1b", 0.5, 0.5, 0.1239], ["P", "1b", 0.5, 0.5, 0.8737]], "relaxed_in": "r²SCAN", "starting_structure": "a calculated one, made by putting other elements into a structure from the Materials Project or the Crystallography Open Database and relaxing it with the learned potential PET-OMat"}, "values": {"sites": {"Ca1": {"Vzz_1e21_V_per_m2": -0.77, "asymmetry": 0.0, "Vzz_axis": "along c", "isotope": "43Ca", "quadrupole_coupling_size_MHz": 0.758, "highest_NQR_line_MHz": 0.162}, "Ca2": {"Vzz_1e21_V_per_m2": -0.34, "asymmetry": 0.0, "Vzz_axis": "along c", "isotope": "43Ca", "quadrupole_coupling_size_MHz": 0.335, "highest_NQR_line_MHz": 0.072}, "Ni1": {"Vzz_1e21_V_per_m2": 1.64, "asymmetry": 0.86, "isotope": "61Ni", "quadrupole_coupling_size_MHz": 6.41, "highest_NQR_line_MHz": 3.58}, "Ni2": {"Vzz_1e21_V_per_m2": -0.58, "asymmetry": 0.54, "isotope": "61Ni", "quadrupole_coupling_size_MHz": 2.27, "highest_NQR_line_MHz": 1.19}, "Si": {"Vzz_1e21_V_per_m2": 2.67, "asymmetry": 0.0}, "P1": {"Vzz_1e21_V_per_m2": 3.24, "asymmetry": 0.0}, "P2": {"Vzz_1e21_V_per_m2": 5.82, "asymmetry": 0.0}, "P3": {"Vzz_1e21_V_per_m2": 6.64, "asymmetry": 0.0}}}, "ground_state": {"method": "r²SCAN", "program": "our DFT code", "energy_above_hull_meV_per_atom": 12, "magnetic_order": "none"}, "notes_on_the_results": {"notes": ["The gradient at Ni1 and Ni2 is less sure than the known error says. In our repeats of gradients over 0.3 × 10²¹ V/m² that passed our other checks, our DFT code's and VASP's sizes differed by over a quarter at 17 of 48 sites of Ni and 12 of 44 of Ir, against 4% of all others.", "At Ni1, Ni2, Si, P1, P2 and P3, a coarser mesh of k-points may change the gradient by up to a quarter, or by 0.04 × 10²¹ V/m² where it is small.", "Where the asymmetry is near 1, Vzz's sign and axis say little."]}, "run_times": {"this_property": ["Our DFT code, r²SCAN single point with electric field gradients (10 atoms, 2,700 k-points): 26 s on 16 vCPUs (AMD EPYC).", "Our DFT code, r²SCAN single point with electric field gradients (10 atoms, 1,280 k-points): 55 s on 4 vCPUs (AMD EPYC).", "Together these used 11 vCPU-minutes."]}}